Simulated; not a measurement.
{"formula": "LaTe3", "space_group": "Cmcm", "property": "Seebeck coefficient against doping and temperature", "of": {"carriers": "electrons"}, "method": {"name": "Boltzmann equation at a constant relaxation time, on HSE06's bands with spin–orbit coupling, as our own script fitted them to its levels and r²SCAN's", "program": "The DFT code and BoltzTraP2 26.3.1", "known_error": "In our tests on five undoped semimetals at 300 K, it had the wrong sign in two, and missed the measured coefficients by 8 to 79 μV/K, while it gave another, Fe₂VAl, a false gap of about 1 eV. In later tests with the DFT code on ScAs and WSi₂, whose bands overlap by over 1 eV, it had the right signs, and missed their small coefficients by up to 7 μV/K. Our only test on a doped crystal whose bands overlap by over 0.1 eV in r²SCAN was Cu₃SbSe₄, which is really a semiconductor, and there it missed measured coefficients by up to 370 μV/K. Our checks add no k-points between the lines that a note describes, so a value can occasionally be off by several times what they show, above all where many bands cross near an edge, as in a supercell."}, "notes": ["Each mass is that of one parabolic band with as many electrons and the same conductivity or Seebeck coefficient. Those are of the electrons alone, and count the undoped crystal's own among them. The Seebeck mass is null where no such band was found.", "While one sign of carrier conducts, the coefficient depends on how the relaxation time changes with energy, and not on its length. The second set of values has scattering in proportion to the density of states, which in doped crystals missed measurements by more, nearly always falling short, and sometimes had the wrong sign. Among undoped semimetals it had the measured sign in CoSi, NbP, NbAs, TaAs and ScAs, but on r²SCAN's bands not in Fe₂VAl.", "The highest power factor is sought among the dopings of 10¹⁷ to 10²¹ per cm³ that give the coefficient the carriers' own sign, and leave the Fermi level within 0.5 eV of the overlap.", "Doping only moves the Fermi level in the static crystal's bands, which is crude at 10²¹ per cm³. Phonon drag and polarons are left out, and whether the crystal can be so doped or so heated isn't calculated."], "caution": "Some of these results are doubtful; see the notes after them.", "values": {"net_doping_per_cm3": [1e+18, 1e+19, 1e+20, 1e+21], "seebeck_coefficient_microvolt_per_K": {"300 K": [0, 0, 0, 0], "600 K": [0, 0, 0, 0], "900 K": [-1, -1, -1, -1]}, "seebeck_coefficient_with_scattering_by_density_of_states_microvolt_per_K": {"300 K": [-22, -22, -21, 0], "600 K": [-28, -28, -26, -5], "900 K": [-31, -31, -29, -11]}, "seebeck_coefficient_by_axis_microvolt_per_K": {"a": {"300 K": [0, 0, 0, 0], "600 K": [-1, -1, -1, 0], "900 K": [-1, -1, -1, -1]}, "b": {"300 K": [null, null, null, null], "600 K": [null, null, null, null], "900 K": [null, null, null, null]}, "c": {"300 K": [0, 0, 0, 0], "600 K": [-1, -1, -1, 0], "900 K": [-1, -1, -1, -1]}}, "conductivity_over_relaxation_time_1e18_per_ohm_m_s": {"300 K": [730, 730, 730, 740], "600 K": [730, 730, 730, 740], "900 K": [730, 730, 730, 740]}, "conductivity_over_relaxation_time_by_axis_1e18_per_ohm_m_s": {"a": {"300 K": [1100, 1100, 1100, 1100], "600 K": [1100, 1100, 1100, 1100], "900 K": [1100, 1100, 1100, 1100]}, "b": {"300 K": [null, null, null, null], "600 K": [null, null, null, null], "900 K": [null, null, null, null]}, "c": {"300 K": [1100, 1100, 1100, 1100], "600 K": [1100, 1100, 1100, 1100], "900 K": [1100, 1100, 1100, 1100]}}, "undoped_seebeck_coefficient_microvolt_per_K": {"300 K": 0, "600 K": 0, "900 K": -1}, "undoped_seebeck_coefficient_with_scattering_by_density_of_states_microvolt_per_K": {"300 K": -23, "600 K": -28, "900 K": -31}, "undoped_seebeck_coefficient_by_axis_microvolt_per_K": {"a": {"300 K": 0, "600 K": -1, "900 K": -1}, "b": {"300 K": null, "600 K": null, "900 K": null}, "c": {"300 K": 0, "600 K": -1, "900 K": -1}}, "undoped_conductivity_over_relaxation_time_1e18_per_ohm_m_s": {"300 K": 730, "600 K": 730, "900 K": 730}, "undoped_conductivity_over_relaxation_time_by_axis_1e18_per_ohm_m_s": {"a": {"300 K": 1100, "600 K": 1100, "900 K": 1100}, "b": {"300 K": null, "600 K": null, "900 K": null}, "c": {"300 K": 1100, "600 K": 1100, "900 K": 1100}}, "undoped_carriers_of_each_sign_per_cm3": {"300 K": 4.2e+21, "600 K": 4.3e+21, "900 K": 4.3e+21}, "fermi_level_above_the_conduction_band_bottom_eV": {"300 K": [1.22, 1.22, 1.24, 1.39], "600 K": [1.23, 1.23, 1.24, 1.39], "900 K": [1.24, 1.24, 1.25, 1.4]}, "conductivity_mass_in_electron_masses": {"300 K": [0.27, 0.27, 0.27, 0.3], "600 K": [0.27, 0.27, 0.28, 0.3], "900 K": [0.28, 0.28, 0.28, 0.3]}, "seebeck_mass_in_electron_masses": {"300 K": [null, null, null, null], "600 K": [0.25, 0.25, 0.24, null], "900 K": [0.26, 0.26, 0.25, 0.2]}, "highest_power_factor_over_relaxation_time_1e10_W_per_m_K2_s": {"300 K": null, "600 K": null, "900 K": null}, "doping_at_that_power_factor_per_cm3": {"300 K": null, "600 K": null, "900 K": null}, "seebeck_coefficient_at_that_power_factor_microvolt_per_K": {"300 K": null, "600 K": null, "900 K": null}, "overlap_of_these_bands_eV": 4.54}, "structure": {"cell": {"a": 4.432, "b": 26.629, "c": 4.384}, "sites": [["La", "4c", 0, 0.1693, 0.25], ["Te", "4c", 0, 0.2956, 0.25], ["Te", "4c", 0, 0.5709, 0.25], ["Te", "4c", 0, 0.9295, 0.25]], "relaxed_in": "r²SCAN+rVV10", "starting_structure": "a calculated one from the Materials Project"}, "ground_state": {"method": "r²SCAN+rVV10", "program": "dft", "energy_above_hull_meV_per_atom": 0, "magnetic_order": "none"}, "notes_on_the_results": {"notes": ["The bands are r²SCAN's, corrected by a fit to HSE06's own levels at 63 k-points. Near the edges the fit misses a point that is left out of it by about 22 meV, on average.", "The bands have an overlap of 4.54 eV, against an overlap of 3.40 eV in r²SCAN with spin–orbit coupling. A narrow gap or an overlap can change much with the method, and these results with it. HSE06 was made self-consistent on a thin k-mesh, which can widen a narrow gap by about 0.05 eV. HSE06 places f bands only roughly, so these results would be unreliable if the narrow f bands of La lay near a band edge, which this calculation doesn't tell.", "The sums count the calculated bands' states within 1.2 eV of the band edges, with BoltzTraP2's limit on the Fermi function's argument (fd._FD_XMAX) set to 60. For the second set, our script finds the mean squared velocity at each energy in bins of 0.005 meV, on up to eight randomly shifted k-meshes. Some of the higher conduction bands in that range were left out, which can make the values at 900 K slightly off.", "BoltzTraP2 interpolated the bands from 1,923 k-points that symmetry leaves distinct, and misses further points in and around the overlap by about 10 meV. The crystal's lattice planes lie up to 13.3 Å apart, so each k-point near a band edge was put on a line of 16 across the zone, at right angles to those planes. As a check, the sums were repeated with lines of half as many, and with a Fourier series that is smoother from one line to the next, and on a coarser mesh of the interpolated bands, each time with other random shifts. That changes the given tables of Seebeck coefficients and conductivities by 3% or less, with a coefficient's size taken as at least 86 μV/K and at most 500. Any that it changes by over 5%, or doesn't give, is null, as is an axis's coefficient wherever its conductivity is. So is any mass or power factor that rests on one, or itself changes by over 10%, or whose best doping isn't settled. The values along an axis are null wherever it conducts under 2% as well as the best, since the fit's errors of a few meV can exceed the bands' own dispersion along it.", "If the real crystal has a gap, even HSE06 may leave it too narrow or closed, since the structure was relaxed without one, which can move the bonds that set it.", "The undoped crystal's own electrons and holes change the coefficient by 10 μV/K or more up to 10²¹ per cm³ at 300 K, up to 10²¹ at 600 K and up to 10²¹ at 900 K, and the second set's often at heavier doping and lower temperature too. Those values hang on the overlap, and on giving electrons and holes the same relaxation time.", "The undoped values hang on the overlap, and the coefficient above all on the assumption that electrons and holes have the same relaxation time.", "The values without an axis are for grains of all orientations side by side. It can conduct under 5% as well along b as it does at best, so the coefficient there is of little use, and a few carriers of the other sign can set it."]}, "run_times": {"this_property": ["r²SCAN single point, 2 runs (8 atoms): 8 s (48 k-points) and 23 s (336 k-points) on 4 vCPUs (AMD EPYC).", "r²SCAN single point with band energies (8 atoms, 243 k-points, bands at 182 k-points): 12 s on 16 vCPUs (AMD EPYC).", "r²SCAN+SOC single point with band energies, 23 runs (8 atoms, 196 k-points): from 21 s (bands at 9 k-points) to 6.0 min (bands at 109 k-points) on 16 vCPUs, summing to 38 min.", "Gaussian-process model of a hybrid's correction to the bands, 5 runs: 1 to 2 s each on 4 vCPUs (Intel Xeon), summing to 6 s.", "HSE06+SOC single point with band energies, 4 runs (8 atoms, 20 k-points, light settings): from 11 min (bands at 12 k-points) to 16 min (bands at 18 k-points) on 16 vCPUs (AMD EPYC), summing to 51 min.", "BoltzTraP2, band interpolation and Boltzmann transport, 4 runs (8 atoms, 22 bands): from 96 s (1,253 irreducible k-points) to 2.3 min (1,923 irreducible k-points) on 4 vCPUs, summing to 7.7 min.", "Together these used 24 vCPU-hours."]}}